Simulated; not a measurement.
{"formula": "In2O3", "space_group": "Ia-3", "property": "the electronic and static permittivities, Born charges and optical vibrations at Γ", "method": {"name": "the dielectric response, starting from the crystal as relaxed in HSE06+D3", "program": "our DFT code", "run_in": "HSE06+D3", "by_quantity": ["birefringence: HSE06+D3, of the electrons alone, at long wavelengths; in size", "refractive index: HSE06+D3, of the electrons alone, at long wavelengths"], "in_general": "Perturbation theory gives the electronic permittivity and, except in most magnets, the Born charges. Where it can't take the ground state's functional, another stands in. Harmonic vibrations give the ions' part. Against measurements, r²SCAN's electronic permittivity was typically 5% off (HSE06's 2%), at worst 31% high or 66% low, and the top frequency 3%. Across 120 crystals, r²SCAN's static permittivity was typically 4% off below 20, and 21% above. Our DFT code gives the electrons' response and force constants. A repeat uses VASP. Our own scripts take slopes where runs give only forces or Berry phases, impose symmetry and sum rules, find the modes, and apply Gonze and Lee's formulas.", "caveats": ["Our DFT code calculated the response to a field and the vibrations at Γ by perturbation theory in HSE06+D3, for the relaxed crystal. The force constants come from a coarser k-mesh than usual, and are corrected by the change that r²SCAN shows between the two. The field's k-mesh was a little too coarse. So the response is corrected by two thirds of the change that r²SCAN shows from that mesh to a converged one, since HSE06's electronic permittivity changed by about that share in our tests."]}, "values": {"electronic_permittivity": 3.98, "static_permittivity": 10.0, "refractive_index": 1.995, "birefringence": 0, "lowest_optical_vibration_at_Γ_in_cm⁻¹": 100, "highest_vibration_at_Γ_without_the_longitudinal_shift_in_cm⁻¹": 646, "highest_vibration_at_Γ_with_the_longitudinal_shift_in_cm⁻¹": 646}, "structure": {"cell": {"a": 10.071}, "sites": [["In", "8a", 0, 0, 0], ["In", "24d", 0.2839, 0, 0.25], ["O", "48e", 0.0955, 0.1405, 0.6318]], "relaxed_in": "HSE06+D3", "starting_structure": "a measured one from the Crystallography Open Database"}, "notes_on_the_results": {"notes": ["Our DFT code calculated the response to a field and the vibrations at Γ by perturbation theory in HSE06+D3, for the relaxed crystal. The force constants come from a coarser k-mesh than usual, and are corrected by the change that r²SCAN shows between the two. The field's k-mesh was a little too coarse. So the response is corrected by two thirds of the change that r²SCAN shows from that mesh to a converged one, since HSE06's electronic permittivity changed by about that share in our tests. Uncorrected, its mean is 3.93.", "Electronic permittivity ε∞, with the ions held: 3.98. Well below the gap and above the vibrations, the mean gives a refractive index of 1.995.", "Born charges in e, as means over directions: In1 +3.28 (principal values +2.67, +3.59 and +3.59), In2 +3.28 (principal values +3.03, +3.22 and +3.59), O −2.19 (principal values −2.51, −2.04 and −2.01).", "Static permittivity, with the ions free and the cell held: 10.0. Of the 6.05 that the ions add to the mean, 2.50 comes from the vibration at 372 cm⁻¹ (kinetic energy 90% O and 10% In), 1.52 from that at 335 cm⁻¹ (87% O and 13% In) and 1.14 from that at 418 cm⁻¹ (92% O). The lowest vibration that adds 0.1 or more is at 222 cm⁻¹ (92% In), and adds 0.17. The polar vibrations' mean frequency, weighted by what each adds and taken over inverse squares, is 359 cm⁻¹. That leaves out those under 222 cm⁻¹, which together add only 0.07.", "Optical vibrations at Γ, without the longitudinal shift, run from 100 to 646 cm⁻¹, and number 117. The lowest one's kinetic energy is 95% In, and the highest one's 97% O. With the field that a long polar wave brings, the polar vibrations reach 643 cm⁻¹ at most, so the highest frequency is still the 646 of one that isn't polar."]}, "run_times": {"this_calculation": ["Our DFT code, HSE06+D3 DFPT Γ-point phonons with their ground state (40 atoms, 2×2×2 k-mesh): 12 min on 32 vCPUs (AMD EPYC).", "Our DFT code, r²SCAN DFPT Γ-point phonons with their ground state, 2 runs (40 atoms): 3.4 min (2×2×2 k-mesh) and 9.8 min (3×3×3 k-mesh) on 16 vCPUs (AMD EPYC).", "Our DFT code, HSE06 single point (40 atoms, 2×2×2 k-mesh): 51 s on 16 vCPUs (AMD EPYC).", "Our DFT code, HSE06 DFPT permittivity and Born charges with their ground state (40 atoms, 2×2×2 k-mesh): 3.8 min on 32 vCPUs (AMD EPYC).", "Our DFT code, r²SCAN DFPT permittivity and Born charges with their ground state, 2 runs (40 atoms): 43 s (2×2×2 k-mesh) and 2.6 min (3×3×3 k-mesh, 6×6×6 k-mesh for the field's response in a reduced basis) on 16 vCPUs (AMD EPYC).", "Together these used 13 vCPU-hours."]}}